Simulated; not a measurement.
{"formula": "C13H16O3Si", "space_group": "Cc", "property": "effective masses", "method": {"name": "r²SCAN+rVV10 without spin–orbit coupling or phonons, as the bare bands' conductivity masses, averaged over each edge's carriers at 300 K", "program": "The DFT code and BoltzTraP2 26.3.1"}, "notes": ["A carrier's mass is the harmonic mean over directions.", "The distance to the next band is the least at one k-point, among the states within 0.1 eV of the edge.", "A density-of-states mass gives the effective density of states at 300 K, and can lie under the conductivity mass where a band isn't parabolic.", "Values are capped at 50 mₑ. A heavier mass is only rough, and the interpolation's noise can make it far too light.", "Coordinates of k are in the reciprocal axes of the conventional cell.", "The remaining notes are on the crystal's structure and ground state.", "In a crystal of molecules, the gap in r²SCAN+rVV10 was typically 35 to 45% narrower than by G₀W₀ in our tests."], "caution": "Some of these results are doubtful; see the notes after them.", "values": {"electron_mass_mₑ": 22, "electron_masses_by_direction_mₑ": {"along b": 9.6, "at 11° from a": 50, "at 11° from the normal to the ab plane": "over 50"}, "electron_density_of_states_mass_mₑ": 15, "effective_density_of_conduction_states_at_300_K_per_cm3": 1.5e+21, "conduction_bottom_at": "near k = (0.88, 0, −0.58)", "distance_to_the_next_conduction_band_eV": 0.0, "hole_mass_mₑ": 24, "hole_masses_by_direction_mₑ": {"at 3° from a": 13, "at 3° from the normal to the ab plane": 35, "along b": 45}, "hole_density_of_states_mass_mₑ": 15, "effective_density_of_valence_states_at_300_K_per_cm3": 1.4e+21, "valence_top_at": "Γ", "distance_to_the_next_valence_band_eV": 0.0}, "structure": {"cell": {"a": 17.086, "b": 7.327, "c": 12.512, "beta": 129.01}, "sites": [["H", "4a", 0, 0.0101, 0], ["H", "4a", -0.0036, 0.2968, 0.4957], ["H", "4a", 0.0244, 0.302, 0.3827], ["H", "4a", 0.1482, 0.2262, 0.335], ["H", "4a", 0.1772, 0.4433, 0.3054], ["H", "4a", 0.179, 0.0632, 0.7066], ["H", "4a", 0.2025, 0.2442, 0.2532], ["H", "4a", 0.2925, 0.3254, 0.976], ["H", "4a", 0.324, 0.2099, 0.1227], ["H", "4a", 0.3657, 0.0023, 0.4985], ["H", "4a", 0.3979, 0.3931, 0.7642], ["H", "4a", 0.3826, 0.3971, 0.435], ["H", "4a", 0.4148, 0.0971, 0.6589], ["H", "4a", 0.4646, 0.482, 0.6064], ["H", "4a", 0.452, 0.0952, 0.3587], ["H", "4a", 0.4708, 0.1006, 0.1518], ["Si", "4a", 0.0195, 0.3214, 0.0916], ["C", "4a", 0.0262, 0.4302, 0.958], ["C", "4a", 0.0448, 0.3612, 0.4778], ["C", "4a", 0.0993, 0.1663, 0.8997], ["C", "4a", 0.1056, 0.3398, 0.9615], ["C", "4a", 0.1487, 0.3072, 0.262], ["C", "4a", 0.1534, 0.3186, 0.5899], ["C", "4a", 0.2014, 0.4014, 0.0347], ["C", "4a", 0.2024, 0.1798, 0.6806], ["C", "4a", 0.2307, 0.4325, 0.6107], ["C", "4a", 0.2617, 0.2689, 1.0236], ["C", "4a", 0.3208, 0.3537, 0.7124], ["C", "4a", 0.4356, 0.0301, 0.6019], ["C", "4a", 0.4614, 0.4091, 0.5274], ["O", "4a", 0.0281, 0.0643, 0.8259], ["O", "4a", 0.1919, 0.1261, 0.9369], ["O", "4a", 0.305, 0.1996, 0.7565]], "relaxed_in": "r²SCAN+rVV10", "starting_structure": "a measured one from the Crystallography Open Database"}, "ground_state": {"method": "r²SCAN+rVV10", "program": "dft", "energy_above_hull_meV_per_atom": 284, "magnetic_order": "none"}, "notes_on_the_results": {"notes": ["The conduction band comes within 0.02 eV of its bottom at Γ too.", "Electrons, whose edge lies at a point near k = (0.88, 0, −0.58): 9.64 mₑ along b, 49.8 at 11° from a and 80 at 11° from the normal to the ab plane, with a harmonic mean of 22.0. Their band comes within 0.02 eV of that edge at Γ, where the gap counts as direct. Their density-of-states mass, with all bands and valleys, is 15.0 mₑ. At the edge's own wavevector, the next band lies 0.01 eV higher. Among the states within 0.1 eV of the edge, that vertical distance falls to zero.", "A check of the slopes at some points suggests that the interpolation makes the holes about 10% too heavy.", "The remaining notes are on the crystal's structure and ground state.", "Its volume ends 6% smaller than in the measured structure from which it began. The calculation leaves out thermal and zero-point expansion."], "on_the_method": {"known_error": "We have no test on crystals of molecules or on bands as narrow as its electrons' and holes', whose masses depend strongly on the functional, and whose real carriers often hop as small polarons."}}, "run_times": {"this_property": ["r²SCAN+rVV10 single point with band energies, 5 runs (66 atoms, 24 k-points): from 16 s (bands at 1 k-point) to 1.8 min (bands at 320 k-points) on 16 vCPUs, summing to 6.1 min.", "BoltzTraP2, band interpolation and Boltzmann transport (66 atoms, 6 bands, 113 irreducible k-points): 4 s on 4 vCPUs (Intel Xeon).", "Together these used 98 vCPU-minutes."]}}